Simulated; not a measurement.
{"formula": "TiRuZn", "space_group": "I4mm", "property": "elastic stiffness", "method": {"name": "r²SCAN, from the stresses under strains of about 1% with the atoms relaxed, at 0 K", "program": "dft", "known_error": "In our tests of r²SCAN on semiconductors and insulators without moments, the bulk modulus was typically 6% from the measured one (167 crystals), and the shear modulus 4%, mostly too high (57). The strained cells have tetrahedra with Blöchl's correction."}, "notes": ["The constants are the independent ones, in Voigt's notation, with x along a and y in the plane of a and b.", "The first three moduli are a polycrystal's, as Hill's means of Reuss's and Voigt's bounds, and they give the sound speeds and the Debye temperature. The hydrostatic bulk modulus is a single crystal's, in the limit of zero pressure. The minimum conductivity is Cahill's estimate of what vibrations alone would carry in the same solid fully disordered, at high temperature, and isn't the crystal's.", "An elastically stable crystal can still have unstable vibrations.", "The remaining notes are on the crystal's structure and ground state.", "In an intermetallic compound, boride, carbide or silicide of a transition metal, the gap in r²SCAN can be too wide as well as too narrow."], "values": {"bulk_modulus_GPa": 175, "shear_modulus_GPa": 91.0, "young_modulus_GPa": 233, "poisson_ratio": 0.28, "elastically_stable": true, "elastic_constants_GPa": {"C11": 279, "C12": 148, "C13": 123, "C33": 237, "C44": 101, "C66": 139}, "density_g_per_cm3": 8.27, "hydrostatic_bulk_modulus_GPa": 174, "bulk_modulus_bounds_GPa": [174, 176], "shear_modulus_bounds_GPa": [87.3, 94.7], "universal_anisotropy_index": 0.44, "bulk_over_shear_modulus": 1.92, "young_moduli_along_x_y_z_GPa": [182, 182, 166], "linear_compressibilities_along_x_y_z_per_TPa": [1.6, 1.6, 2.55], "longitudinal_sound_speed_km_per_s": 5.99, "transverse_sound_speed_km_per_s": 3.32, "mean_sound_speed_km_per_s": 3.7, "debye_temperature_K": 453, "minimum_lattice_thermal_conductivity_W_per_m_K": 1.2}, "structure": {"cell": {"a": 3.178, "c": 8.524}, "sites": [["Ti", "2a", 0, 0, 0], ["Ru", "2a", 0, 0, 0.351], ["Zn", "2a", 0, 0, 0.6798]], "relaxed_in": "r²SCAN", "starting_structure": "a calculated one from the Alexandria database"}, "ground_state": {"method": "r²SCAN", "program": "dft", "energy_above_hull_meV_per_atom": 68, "magnetic_order": "none"}, "run_times": {"this_property": ["r²SCAN relaxation in a fixed cell for the elastic constants, 4 runs (3 atoms, 23×23×23 k-mesh): from 33 s (4 steps) to 50 s (3 steps) on 16 vCPUs (Intel Xeon), summing to 2.8 min."]}}